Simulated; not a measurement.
{"formula": "Cs6H2Br3Cl", "space_group": "C2/m", "property": "spin–orbit splittings at the band edges", "method": {"name": "r²SCAN with spin–orbit coupling", "program": "dft", "known_error": "In our tests on 11 semiconductors with no atom heavier than tellurium, r²SCAN's split-off energies were typically 5% under the measured ones (in Carrier and Wei, arXiv:cond-mat/0403409), while its gaps are usually too narrow, and its spin splittings have had only one test against measurement (Sakano et al., arXiv:1205.3005)."}, "notes": ["The bands, and so the gap, were made self-consistent with spin–orbit coupling, with no atom moved.", "The crystal has an inversion, which with time reversal keeps every level twofold, so no band's spins are split.", "Coordinates of k are in the reciprocal axes of the conventional cell.", "The remaining notes are on the crystal's structure and ground state.", "The gap in r²SCAN+rVV10 is typically 20 to 30% too narrow, by our tests."], "structure": {"cell": {"a": 8.432, "b": 14.582, "c": 8.473, "beta": 109.44}, "sites": [["Cs", "4i", 0.2253, 0, 0.2192], ["Cs", "8j", 0.2481, 0.3262, 0.2244], ["H", "4g", 0, 0.1682, 0], ["Br", "2c", 0, 0, 0.5], ["Br", "4h", 0, 0.3397, 0.5], ["Cl", "2b", 0, 0.5, 0]], "relaxed_in": "r²SCAN+rVV10", "starting_structure": "a calculated one from the Alexandria database"}, "values": {"r²SCAN_gap_without_the_coupling_eV": 3.76, "r²SCAN_gap_with_the_coupling_eV": 3.76, "valence_top_at": "near k = (0.17, 0, −0.25)", "conduction_bottom_at": "zone-boundary point k = (0, 0, 0.5)", "valence_spin_splitting_meV": 0, "valence_spin_splitting_coefficient_α_eV_Å": 0, "conduction_spin_splitting_meV": 0, "conduction_spin_splitting_coefficient_α_eV_Å": 0}, "ground_state": {"method": "r²SCAN+rVV10", "program": "dft", "energy_above_hull_meV_per_atom": 44, "magnetic_order": "none"}, "notes_on_the_results": {"notes": ["Without the coupling, neither edge is a threefold level that lies clear of the other bands, so no split-off energy is given."]}, "run_times": {"this_property": ["r²SCAN single point, 2 runs (12 atoms): 23 s (3×3×3 k-mesh) and 49 s (84 k-points) on 4 vCPUs (Intel Xeon).", "r²SCAN single point with band energies (12 atoms, 3×3×3 k-mesh, bands at 51 k-points): 15 s on 16 vCPUs (Intel Xeon).", "r²SCAN single point with band energies (12 atoms, 3×3×3 k-mesh, bands at 17 k-points): 18 s on 4 vCPUs (Intel Xeon).", "r²SCAN+SOC single point with band energies (12 atoms, 3×3×3 k-mesh, with a search for the band edges over many further k-points): 14 s on 16 vCPUs (Intel Xeon).", "Together these used 14 vCPU-minutes."]}}